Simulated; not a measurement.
{"subject": "A step of wet etching: the Ge–Si bond of GeH(SiH₃)₂–SiH₃, attacked in water by H₃O⁺ (hydrolysis), with 3 further water molecules", "context": "The cluster is a free molecule that stands for one site of SiGe, with no lattice to hold it. The etchant is met in acid baths. Clusters and etchants are crossed systematically, so this needn't be a workable etch, and one step's rate isn't a film's etch rate.", "cluster_smiles": "[SiH3][GeH:1]([SiH3])[SiH3:2]", "etchant_smiles": "[OH3+:3]", "numbered_atoms": "1 is the centre, 2 leaves it, and 3 or an atom like it attacks. Protons on N, O, S and halogens are free to move, so the names are of the starting forms.", "total_charge": 1, "method": {"search": "A learned potential (OrbMol-v2), with a correction for the solvent that we fitted to DFT, searched at random for the complexes, intermediates and saddles, with protons passing directly or by way of the other molecules. It kept only paths on which the named etchant breaks the named bond, though a water may bind the centre too, and which leave the cluster's other bonds whole. So an attack by another of the molecules, on another bond or on a capping group may be faster. Most of that search ran on a quicker network that we taught to copy the potential, which then refined the lowest. All structures are closed shells, so no path by way of radicals, or of the solid's own electrons and holes, was searched.", "structures_and_vibrations": "B3LYP-D4 in PySCF, in a C-PCM continuum of water with SMD's radii (but at least 2 Å for metals), then converged the lowest candidates, followed each saddle downhill to both its ends by relaxations in short steps, and gave the vibrations, by differences of its forces. Its basis is def2-SVP on H to F, and def2-TZVP on heavier atoms without the main groups' f functions, with diffuse functions on N, chalcogens and halogens. Every structure, vibration and energy here is from DFT or beyond. ", "energies": "Final energies are single points by PySCF, in the def2-TZVPD basis with density fitting, in SMD's continuum of water at 25 °C, with SMD18's radii for Br and I and at least 2 Å for each metal. Elements past Kr have def2's scalar-relativistic core potentials, and there is no other relativity, no spin–orbit coupling and no counterpoise correction. The second continuum is C-PCM, with 1.2 times the van der Waals radii (1.32 Å for H, and at least 2.4 Å for metals) and no surface tensions. The values in a vacuum are on the same structures. There most ions with two or more negative charges don't bind their last electrons, which only the basis holds in. CCSD(T) is a composite estimate of its basis limit in a vacuum, with ωB97M-V's solvation energy added: Hartree–Fock in quadruple zeta, MP2's correlation extrapolated from triple and quadruple zeta (both by PySCF), and Psi4's DLPNO-CCSD(T) less its local MP2 in triple zeta, with its normal cut-offs, but for a tight one on pairs and looser ones on triples. The bases are jun-cc-pV(n+d)Z for H, B to F and Al to Cl, cc-pwCVnZ for the d block, and aug-cc-pwCVnZ less its highest diffuse shell for the heavier p block, with core potentials from Cu on. The d block's outer cores and the heavier p block's d shells are correlated, and other cores are frozen. On 14 small reactions of ours, the local approximation was 0.014 eV (0.6% of their mean size) from canonical CCSD(T) on average, and at most 0.04 eV (3%), and bound every complex a little too weakly.", "charges_and_bond_orders": "Charges, Wiberg's bond orders (both in intrinsic atomic orbitals) and frontier levels are ωB97M-V's in SMD. Atoms are numbered by their lines in that point's own structure, and angles are in degrees.", "free_energies": "A free energy adds to each method's energy the zero-point and thermal terms of a rigid rotor and harmonic oscillator, with Grimme's free-rotor entropy for soft modes, at 1 mol/L. Each state is the lowest arrangement that was found for it, with no symmetry number or entropy of conformers, so values are for one bond. Changes of conformer and of hydrogen bonds, the moves of protons away from an intermediate's centre or within the reactants' and products' complexes, and a metal's uptake of water are all taken to be fast.", "barriers_and_rates": "The barrier is the largest rise in free energy along the path, from the separate reactants, their complex, or any intermediate that is reached before that rise's top. B3LYP-D4, with estimated thermal terms, judges which minima off the path are so reached. But where such a minimum seemed deep enough to raise the barrier, and its way in lay within about 30 kJ/mol of that top, ωB97M-V at 25 °C settles it for all methods. Every method's barrier is along the path that is lowest by ωB97M-V, which needn't be its own lowest. Rates are Eyring's, with no tunnelling or recrossing. The continuum is that of pure water at 25 °C at every temperature, which is a rough stand-in for a hot or concentrated bath, and its own entropy is counted in the energy. Bringing molecules together costs a gas's entropy here, so a barrier from the separate reactants probably grows too fast with temperature, by roughly 15 kJ/mol in 100 K, and these rates give no reliable activation energy."}, "known_errors": "These calculations missed their check against measurements, in every method. On 31 measured rates of molecules in water, ωB97M-V's barriers are 13 kJ/mol (17%) off on average, which is over a hundredfold in rate. It orders 49 of 53 clearly different pairs of molecules' rates rightly, but its differences are about as far off as the measured ones are large. Against 19 etch rates of Si, Ge and their compounds, each taken as one site's barrier, it's 27 kJ/mol (30%) off, and orders only 16 of 21 clear pairs rightly, so it doesn't predict selectivities. Its 22 activation energies are 30 kJ/mol (51%) too low on average. No molecule tested an oxidation, fluoride's attack on Si, or any bond of Si or Ge but Si–O, and nothing tested HfO₂, ZrO₂, a low-k film or any III–V compound but AlN. For bonds of Ge, ωB97M-V rightly makes SiGe slower than Si in TMAH, but with a barrier 40 kJ/mol (46%) too high. That of Ge in H₂O₂ is 57 (83%) too high, which wrongly makes it slower than Si there, though it really etches far faster. Water's own path also runs in such a bath, so a barrier above water's doesn't mean that this etchant slows the step. In our own tests, three new searches in place of the one, with an earlier and less thorough way of following them up, moved 102 barriers by 4 kJ/mol (6%) on average, 13 of them by over 10, and by at most 26. Converging and vibrating the structures again in a triple-zeta basis on every atom moved 21 smaller cases' barriers by 1.2 kJ/mol (1.4%) on average, and by at most 4. The forces leave out the grid's response. Adding it, on a finer grid, moved 34 structures' free energies by 0.3 kJ/mol on average (0.4% of a typical barrier), and by at most 3.", "separate_reactants": {"about": "The zero of every level is the cluster alone at 1 mol/L, and the etchant together with its waters at 1 mol/L, each in the continuum.", "cluster": {"centre": "Ge2", "centre's_charge": -0.13, "centre's_neighbours": [{"atoms": "Ge2–Si4", "group": "SiH₃, which leaves", "length_ang": 2.391, "bond_order": 0.99, "charge": 0.45}, {"atoms": "Ge2–Si1", "group": "SiH₃", "length_ang": 2.391, "bond_order": 0.99, "charge": 0.45, "angle_from_the_leaving_atom": 110}, {"atoms": "Ge2–Si3", "group": "SiH₃", "length_ang": 2.391, "bond_order": 0.99, "charge": 0.45, "angle_from_the_leaving_atom": 110}, {"atoms": "Ge2–H8", "group": "H", "length_ang": 1.547, "bond_order": 0.97, "charge": -0.05, "angle_from_the_leaving_atom": 108}], "highest_filled_eV": -9.609, "lowest_empty_eV": 1.008}, "etchant_with_its_waters": {"molecules": "H₃O⁺ + 3 H₂O", "highest_filled_eV": -12.24, "imaginary_modes_counted_as_real_per_cm": ["30i"]}}, "mechanism": "direct: no adduct of the new group was found to lie on the path", "lowest_path_found": [{"point": "the reactants' complex", "molecules": "GeSi₃H₁₀ + H₃O⁺ + 3 H₂O", "free_energy_at_25_C_kJ_per_mol": {"ωB97M-V": 36.3, "PBE0-D3(BJ)": 33.6, "r²SCAN-D4": 36.9, "LC-ωPBE-D3(BJ)": 34.5, "ωB97M-V in C-PCM": 46.0}, "energy_without_thermal_terms_by_ωB97M-V_kJ_per_mol": -22.2, "centre": "Ge2", "centre's_charge": -0.13, "centre's_neighbours": [{"atoms": "Ge2–Si4", "group": "SiH₃, which leaves", "length_ang": 2.392, "bond_order": 0.99, "charge": 0.45}, {"atoms": "Ge2–Si1", "group": "SiH₃", "length_ang": 2.392, "bond_order": 0.99, "charge": 0.44, "angle_from_the_leaving_atom": 110}, {"atoms": "Ge2–Si3", "group": "SiH₃", "length_ang": 2.392, "bond_order": 0.99, "charge": 0.44, "angle_from_the_leaving_atom": 110}, {"atoms": "Ge2–H12", "group": "H", "length_ang": 1.546, "bond_order": 0.96, "charge": -0.06, "angle_from_the_leaving_atom": 108}], "imaginary_modes_counted_as_real_per_cm": ["40i"]}, {"point": "saddle 1", "what": "Between the two ends of its descents, Ge2–O8 forms, Ge2–Si4 breaks, H19 moves from O5 to Si4 and H20 moves from O6 to O5.", "unstable_mode_per_cm": "1372i", "that_mode_mostly_changes": ["O5–H19", "Si4–H19"], "free_energy_at_25_C_kJ_per_mol": {"ωB97M-V": 208.5, "PBE0-D3(BJ)": 203.9, "r²SCAN-D4": 196.1, "LC-ωPBE-D3(BJ)": 213.6, "ωB97M-V in C-PCM": 207.9}, "energy_without_thermal_terms_by_ωB97M-V_kJ_per_mol": 155.8, "centre": "Ge2", "centre's_charge": 0.13, "centre's_neighbours": [{"atoms": "Ge2–Si4", "group": "SiH₄, which leaves", "length_ang": 2.697, "bond_order": 0.48, "charge": 0.43}, {"atoms": "Ge2–Si1", "group": "SiH₃", "length_ang": 2.404, "bond_order": 0.94, "charge": 0.49, "angle_from_the_leaving_atom": 89}, {"atoms": "Ge2–Si3", "group": "SiH₃", "length_ang": 2.393, "bond_order": 0.97, "charge": 0.47, "angle_from_the_leaving_atom": 102}, {"atoms": "Ge2–O8", "group": "OH₂", "length_ang": 2.567, "bond_order": 0.13, "charge": -0.76, "hydrogen_bonds_accepted": 0, "angle_from_the_leaving_atom": 170}, {"atoms": "Ge2–H12", "group": "H", "length_ang": 1.531, "bond_order": 0.95, "charge": -0.04, "angle_from_the_leaving_atom": 106}], "other_changing_bonds": [{"atoms": "Si4–H19", "length_ang": 1.798, "bond_order": 0.42}, {"atoms": "O5–H19", "length_ang": 1.382, "bond_order": 0.27}]}, {"point": "the products' complex", "molecules": "GeSi₂H₉O⁺ + SiH₄ + 3 H₂O", "free_energy_at_25_C_kJ_per_mol": {"ωB97M-V": 45.9, "PBE0-D3(BJ)": 60.8, "r²SCAN-D4": 54.1, "LC-ωPBE-D3(BJ)": 54.9, "ωB97M-V in C-PCM": 48.4}, "energy_without_thermal_terms_by_ωB97M-V_kJ_per_mol": -4.8, "centre": "Ge2", "centre's_charge": 0.45, "centre's_neighbours": [{"atoms": "Ge2–Si4", "group": "SiH₄, which leaves", "length_ang": 4.482, "bond_order": 0, "charge": 0.57}, {"atoms": "Ge2–Si1", "group": "SiH₃", "length_ang": 2.402, "bond_order": 0.97, "charge": 0.45}, {"atoms": "Ge2–Si3", "group": "SiH₃", "length_ang": 2.399, "bond_order": 0.98, "charge": 0.46}, {"atoms": "Ge2–O8", "group": "OH₂", "length_ang": 1.923, "bond_order": 0.59, "charge": -0.67, "hydrogen_bonds_accepted": 0}, {"atoms": "Ge2–H12", "group": "H", "length_ang": 1.538, "bond_order": 0.96, "charge": -0.05}], "imaginary_modes_counted_as_real_per_cm": ["11i"]}], "barrier": {"at_25_C_kJ_per_mol": {"ωB97M-V": 208.5, "PBE0-D3(BJ)": 203.9, "r²SCAN-D4": 196.1, "LC-ωPBE-D3(BJ)": 213.6, "ωB97M-V in C-PCM": 207.9}, "range_over_the_methods_kJ_per_mol": 17.5, "that_range_as_percent_of_ωB97M-V's_barrier": 8, "by_ωB97M-V_it_runs": "from the separate reactants to saddle 1", "its_parts_by_ωB97M-V_kJ_per_mol": {"energy_in_a_vacuum": 118.0, "the_continuum": 37.8, "zero_point_energy": -2.7, "thermal_enthalpy": -1.0, "minus_T_times_entropy": 56.4}, "the_same_rise_by_the_structures'_B3LYP-D4_kJ_per_mol": 209.6}, "rates": [{"celsius": 25, "barrier_by_ωB97M-V_kJ_per_mol": 208.5, "log10_of_the_rate_per_second_with_1_mol_per_L_of_etchant": {"ωB97M-V": -23.7, "PBE0-D3(BJ)": -22.9, "r²SCAN-D4": -21.6, "LC-ωPBE-D3(BJ)": -24.6, "ωB97M-V in C-PCM": -23.6}, "log10_of_the_dilute_rate_constant_from_the_separate_reactants_by_ωB97M-V_L_per_mol_s": -23.7}, {"celsius": 80, "barrier_by_ωB97M-V_kJ_per_mol": 218.5, "log10_of_the_rate_per_second_with_1_mol_per_L_of_etchant": {"ωB97M-V": -19.4, "PBE0-D3(BJ)": -18.8, "r²SCAN-D4": -17.6, "LC-ωPBE-D3(BJ)": -20.2, "ωB97M-V in C-PCM": -19.4}}, {"celsius": 160, "barrier_by_ωB97M-V_kJ_per_mol": 232.7, "log10_of_the_rate_per_second_with_1_mol_per_L_of_etchant": {"ωB97M-V": -15.1, "PBE0-D3(BJ)": -14.6, "r²SCAN-D4": -13.6, "LC-ωPBE-D3(BJ)": -15.7, "ωB97M-V in C-PCM": -15.0}}], "another_path": {"mechanism": "dissociative: the bond breaks before the new group binds", "points": ["the reactants' complex", {"point": "saddle 2", "what": "Between the two ends of its descents, Ge2–Si4 breaks and H25 moves from O7 to Si4.", "unstable_mode_per_cm": "1235i", "that_mode_mostly_changes": ["O7–H25", "Si4–H25"], "free_energy_at_25_C_kJ_per_mol": {"ωB97M-V": 209.6, "PBE0-D3(BJ)": 203.8, "r²SCAN-D4": 198.3, "LC-ωPBE-D3(BJ)": 213.9, "ωB97M-V in C-PCM": 208.7}, "energy_without_thermal_terms_by_ωB97M-V_kJ_per_mol": 160.6, "centre": "Ge2", "centre's_charge": 0.08, "centre's_neighbours": [{"atoms": "Ge2–Si4", "group": "SiH₄, which leaves", "length_ang": 2.658, "bond_order": 0.48, "charge": 0.59}, {"atoms": "Ge2–Si1", "group": "SiH₃", "length_ang": 2.398, "bond_order": 0.97, "charge": 0.49, "angle_from_the_leaving_atom": 107}, {"atoms": "Ge2–Si3", "group": "SiH₃", "length_ang": 2.398, "bond_order": 0.96, "charge": 0.5, "angle_from_the_leaving_atom": 116}, {"atoms": "Ge2–H12", "group": "H", "length_ang": 1.544, "bond_order": 0.93, "charge": -0.03, "angle_from_the_leaving_atom": 78}], "other_changing_bonds": [{"atoms": "Si4–H25", "length_ang": 1.794, "bond_order": 0.39}, {"atoms": "O7–H25", "length_ang": 1.472, "bond_order": 0.2}]}, {"point": "intermediate 1", "what": "an intermediate with the bond broken and nothing in its place", "molecules": "GeSi₂H₇⁺ + SiH₄ + 4 H₂O", "free_energy_at_25_C_kJ_per_mol": {"ωB97M-V": 150.2, "PBE0-D3(BJ)": 168.4, "r²SCAN-D4": 163.1, "LC-ωPBE-D3(BJ)": 167.6, "ωB97M-V in C-PCM": 152.3}, "energy_without_thermal_terms_by_ωB97M-V_kJ_per_mol": 95.0, "centre": "Ge2", "centre's_charge": 0.32, "centre's_neighbours": [{"atoms": "Ge2–Si4", "group": "SiH₄, which leaves", "length_ang": 3.098, "bond_order": 0.17, "charge": 0.77}, {"atoms": "Ge2–Si1", "group": "SiH₃", "length_ang": 2.407, "bond_order": 0.96, "charge": 0.51, "angle_from_the_leaving_atom": 115}, {"atoms": "Ge2–Si3", "group": "SiH₃", "length_ang": 2.404, "bond_order": 0.96, "charge": 0.5, "angle_from_the_leaving_atom": 91}, {"atoms": "Ge2–H12", "group": "H", "length_ang": 1.541, "bond_order": 0.95, "charge": -0.03, "angle_from_the_leaving_atom": 84}]}, {"point": "held point 1", "what": "No lower saddle was found for this part, in which Ge2–O8 forms. In its place this is the structure relaxed with Ge2–O8 held apart, from which DFT falls to the bonded side when it's let go.", "force_left_on_that_bond_eV_per_ang": 0.09, "free_energy_at_25_C_kJ_per_mol": {"ωB97M-V": 159.1, "PBE0-D3(BJ)": 178.4, "r²SCAN-D4": 174.2, "LC-ωPBE-D3(BJ)": 176.7, "ωB97M-V in C-PCM": 160.7}, "energy_without_thermal_terms_by_ωB97M-V_kJ_per_mol": 112.3, "centre": "Ge2", "centre's_charge": 0.32, "centre's_neighbours": [{"atoms": "Ge2–Si4", "group": "SiH₄, which leaves", "length_ang": 3.168, "bond_order": 0.16, "charge": 0.8}, {"atoms": "Ge2–Si1", "group": "SiH₃", "length_ang": 2.403, "bond_order": 0.96, "charge": 0.51, "angle_from_the_leaving_atom": 105}, {"atoms": "Ge2–Si3", "group": "SiH₃", "length_ang": 2.407, "bond_order": 0.96, "charge": 0.49, "angle_from_the_leaving_atom": 103}, {"atoms": "Ge2–O8", "group": "OH₂", "length_ang": 3.857, "bond_order": 0, "charge": -0.84, "hydrogen_bonds_accepted": 0, "angle_from_the_leaving_atom": 155}, {"atoms": "Ge2–H12", "group": "H", "length_ang": 1.534, "bond_order": 0.97, "charge": -0.02, "angle_from_the_leaving_atom": 82}], "other_imaginary_modes_counted_as_real_per_cm": ["60i"]}, "the products' complex"], "barrier_at_25_C_kJ_per_mol": {"ωB97M-V": 209.6, "PBE0-D3(BJ)": 203.8, "r²SCAN-D4": 198.3, "LC-ωPBE-D3(BJ)": 213.9, "ωB97M-V in C-PCM": 208.7}}, "net_reaction": {"about": "That bond's reaction with the neutral reagent, between separate molecules in the continuum with no explicit water, each at 1 mol/L but for water, which is pure. Against eight measured equilibria, ωB97M-V's net reactions are 28 kJ/mol (109%) too favourable for the four in which HF replaces a borate's OH, and 6 (47%) off on average for the rest.", "smiles": "O + [SiH3][GeH]([SiH3])[SiH3] >> [OH][GeH]([SiH3])[SiH3] + [SiH4]", "free_energy_at_25_C_kJ_per_mol": {"ωB97M-V": 6.5, "PBE0-D3(BJ)": 21.6, "r²SCAN-D4": 10.5, "LC-ωPBE-D3(BJ)": 16.8, "CCSD(T)": 15.1, "ωB97M-V in C-PCM": 6.5}, "energy_without_thermal_terms_by_ωB97M-V_kJ_per_mol": 24.3}, "starts_in_the_search": 10172, "series": ["Ge–SiH₃, with H or SiH₃ on the centre, in which what changes is the number of SiH₃ groups on the centre", "GeH–SiH₃, with SiH₃ or GeH₃ on the centre, in which what changes is the number of GeH₃ groups on the centre", "MH with three M′H₃ groups, one of which leaves, in which what changes is the elements M and M′", "GeH(SiH₃)₂–SiH₃ with each etchant"], "structures_ang": {"the separate cluster": ["Si 1.517 1.681 0.146", "Ge -0.335 0.299 -0.470", "Si 0.434 -1.801 -1.315", "Si -1.781 -0.033 1.405", "H 1.044 3.000 0.644", "H 2.298 1.022 1.225", "H 2.415 1.908 -1.017", "H -1.134 1.016 -1.584", "H 1.203 -2.516 -0.263", "H -0.711 -2.656 -1.726", "H 1.320 -1.600 -2.492", "H -2.950 -0.870 1.029", "H -2.279 1.270 1.921", "H -1.041 -0.719 2.496"], "the reactants' complex": ["Si -0.449 -2.147 -1.202", "Ge 0.284 0.118 -1.435", "Si -1.555 1.611 -1.106", "Si 1.217 0.449 -3.614", "O 1.743 -1.670 1.686", "O 0.165 0.063 2.755", "O -2.293 -0.580 2.350", "O 0.645 2.373 1.719", "H 0.698 -3.090 -1.253", "H -1.378 -2.474 -2.316", "H -1.173 -2.342 0.081", "H 1.384 0.414 -0.391", "H -1.112 3.026 -1.201", "H -2.573 1.367 -2.162", "H -2.192 1.396 0.218", "H 1.688 1.849 -3.778", "H 0.188 0.173 -4.650", "H 2.368 -0.465 -3.839", "H 0.793 -0.622 2.328", "H 2.220 -1.263 0.944", "H -2.563 -1.310 2.930", "H -0.804 -0.204 2.566", "H 0.353 0.980 2.341", "H 1.241 2.267 0.958", "H 2.434 -1.977 2.295", "H -2.442 -0.908 1.448", "H 1.113 2.967 2.328"], "saddle 1": ["Si -3.160 -0.360 -0.459", "Ge -0.844 0.062 0.030", "Si 0.529 1.148 -1.601", "Si -1.583 2.123 1.604", "O 1.224 1.146 2.115", "O 2.612 -0.957 1.405", "O 2.069 -2.360 -0.952", "O -0.599 -1.960 -1.533", "H -3.475 -1.730 0.012", "H -4.054 0.619 0.201", "H -3.314 -0.268 -1.931", "H -0.205 -0.977 0.954", "H -0.140 1.026 -2.918", "H 1.861 0.500 -1.643", "H 0.676 2.580 -1.242", "H -2.580 1.493 2.500", "H -2.241 2.759 0.438", "H -0.817 3.160 2.340", "H -0.027 1.225 1.532", "H 1.755 0.344 1.794", "H 2.361 -3.282 -0.872", "H 1.726 1.936 1.847", "H 3.564 -0.777 1.380", "H 2.412 -1.426 0.560", "H 2.614 -1.988 -1.665", "H -0.716 -1.839 -2.488", "H 0.351 -2.195 -1.409"], "the products' complex": ["Si 2.153 1.392 -1.569", "Ge 0.636 -0.468 -1.671", "Si -1.393 -0.238 -2.931", "Si -2.756 -2.326 0.594", "O 1.887 -0.821 1.883", "O -0.950 1.477 1.126", "O 1.462 1.857 2.424", "O 0.022 -0.662 0.141", "H 1.409 2.591 -1.114", "H 2.714 1.623 -2.923", "H 3.242 1.077 -0.612", "H 1.335 -1.826 -1.847", "H -1.005 0.109 -4.321", "H -2.203 0.854 -2.341", "H -2.150 -1.511 -2.915", "H -3.017 -1.017 -0.048", "H -4.046 -3.040 0.772", "H -1.867 -3.142 -0.266", "H 2.763 -0.972 1.495", "H 1.874 0.132 2.143", "H -0.167 1.732 1.670", "H -0.456 0.173 0.512", "H 2.047 2.476 1.958", "H -1.674 1.335 1.756", "H 1.480 2.143 3.351", "H -2.130 -2.120 1.923", "H 0.787 -0.828 0.810"], "saddle 2": ["Si -2.263 -2.276 -0.406", "Ge -2.055 -0.415 1.092", "Si -2.880 1.754 0.489", "Si 0.406 -0.481 2.095", "O 3.656 0.353 -0.959", "O 2.054 2.468 -0.288", "O 0.026 0.776 -0.699", "O 1.491 -1.213 -1.846", "H -3.666 -2.752 -0.341", "H -1.330 -3.344 0.026", "H -1.932 -1.816 -1.774", "H -2.332 -0.785 2.565", "H -1.918 2.774 0.968", "H -4.197 1.938 1.146", "H -3.027 1.816 -0.983", "H 0.232 0.510 3.175", "H 1.696 -0.325 1.392", "H 0.201 -1.875 2.536", "H 2.976 -0.250 -1.333", "H 4.298 0.487 -1.673", "H 0.716 1.477 -0.517", "H 2.735 1.779 -0.497", "H 2.185 2.682 0.648", "H 0.505 0.065 -1.198", "H -0.325 0.123 0.572", "H 1.390 -1.407 -2.792", "H 1.360 -2.064 -1.397"], "intermediate 1": ["Si -2.417 -2.023 -0.937", "Ge -2.081 -0.623 0.991", "Si -2.153 1.779 0.925", "Si 0.826 -0.583 2.064", "O 3.567 0.485 -0.953", "O 1.574 2.382 -0.986", "O -0.320 0.454 -1.341", "O 1.603 -1.428 -0.856", "H -2.737 -1.151 -2.088", "H -3.552 -2.922 -0.624", "H -1.178 -2.798 -1.167", "H -2.405 -1.272 2.351", "H -3.059 2.231 2.008", "H -2.669 2.191 -0.397", "H -0.779 2.278 1.163", "H 0.178 -0.074 3.287", "H 1.598 0.440 1.345", "H 1.467 -1.898 2.237", "H 2.950 -0.287 -0.911", "H 4.082 0.442 -0.134", "H -0.754 0.597 -2.195", "H 2.353 1.776 -0.915", "H 1.476 2.774 -0.105", "H 0.310 1.214 -1.236", "H -0.344 -0.912 1.077", "H 0.857 -0.864 -1.172", "H 1.607 -2.208 -1.430"], "held point 1": ["Si -1.796 0.597 -0.749", "Ge -0.435 0.011 1.143", "Si -1.354 -0.531 3.301", "Si 1.323 2.582 1.722", "O 1.032 1.815 -0.909", "O 0.425 -2.123 -2.662", "O 2.422 -0.366 -1.819", "O -1.384 -3.198 -0.775", "H -1.166 0.130 -1.999", "H -1.998 2.062 -0.726", "H -3.095 -0.091 -0.542", "H 0.938 -0.614 0.861", "H -1.810 -1.939 3.215", "H -0.292 -0.377 4.322", "H -2.491 0.378 3.571", "H 1.220 2.807 3.183", "H 0.971 3.784 0.955", "H 0.087 1.631 1.569", "H 2.556 1.864 1.376", "H 1.025 2.499 -1.594", "H 1.746 -1.029 -2.091", "H -0.114 -1.590 -3.270", "H 0.788 -2.834 -3.214", "H 2.875 -0.767 -1.062", "H 1.562 1.066 -1.279", "H -2.265 -2.943 -1.084", "H -0.770 -2.825 -1.444"]}, "run_times": ["search by a learned potential (OrbMol-v2) plus a model of solvation (27 atoms): 756 s on 32 vCPUs (AMD EPYC).", "convergence of saddles, with the descents to their ends, by B3LYP-D4 in C-PCM water, in PySCF, 3 runs (27 atoms): 507 to 879 s each on 8 vCPUs (AMD EPYC).", "relaxation of the lowest candidates by B3LYP-D4 in C-PCM water, in PySCF, 3 runs (27 atoms): 391 to 546 s each on 8 vCPUs (AMD EPYC).", "vibrations by B3LYP-D4 in C-PCM water, in PySCF, 7 runs (14 to 27 atoms): 105 to 1,479 s each on 16 vCPUs (AMD EPYC, Intel Xeon).", "search by a learned potential (OrbMol-v2) plus a model of solvation, 3 runs (12 to 14 atoms): 15 to 310 s each on 16 vCPUs (AMD EPYC).", "relaxation of the lowest candidates by B3LYP-D4 in C-PCM water, in PySCF, 5 runs (3 to 14 atoms): 15 to 107 s each on 4 vCPUs (AMD EPYC).", "vibrations by B3LYP-D4 in C-PCM water, in PySCF, 4 runs (3 to 13 atoms): 7 to 249 s each on 4 vCPUs (AMD EPYC, Intel Xeon).", "search by a learned potential (OrbMol-v2) plus a model of solvation, 2 runs (3 to 5 atoms): 10 to 16 s each on 4 vCPUs (AMD EPYC).", "def2-TZVPD single points in PySCF, in four functionals in SMD water, and in ωB97M-V also in C-PCM and a vacuum, 11 runs (3 to 27 atoms): 18 to 1,026 s each on 4 vCPUs (AMD EPYC, Intel Xeon)."]}